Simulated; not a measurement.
{"formula": "K4VBr6", "space_group": "R-3c", "property": "band gap", "method": {"name": "HSE06, without phonons or spin–orbit coupling", "program": "dft", "known_error": "In our tests on 44 magnetic insulators of 3d metals, HSE06 missed the measured gap, mostly an edge of absorption, by 0.7 eV on average, and was usually too wide."}, "notes": ["Excitations within a partly filled d shell can absorb light far below this gap.", "Coordinates of k are in the reciprocal axes of the conventional cell.", "The remaining notes are on the crystal's structure and ground state.", "r²SCAN+U+rVV10 can choose the wrong magnetic order, or give one to a crystal that really has none."], "caution": "The crystal's structure or ground state is in some doubt; see the notes after the results.", "structure": {"cell": {"a": 12.45, "c": 15.421}, "sites": [["K", "6a", 0, 0, 0.25], ["K", "18e", 0.3789, 0, 0.25], ["V", "6b", 0, 0, 0], ["Br", "36f", 0.0325, 0.1902, 0.3997]], "relaxed_in": "r²SCAN+U+rVV10 (U = 1 eV on V)", "starting_structure": "a guess, made by putting other elements into another crystal's structure, and relaxing or resizing it with learned potentials"}, "values": {"band_gap_eV": 4.21, "gap_type": "indirect, but nearly direct", "valence_top_at": "zone-boundary point k = (0, 0.5, 1)", "conduction_bottom_at": "Γ", "least_direct_gap_eV": 4.23, "least_direct_gap_at": "Γ", "sizes_of_the_largest_moments_within_atomic_spheres_μB": {"V": 2.61}}, "ground_state": {"method": "r²SCAN+U+rVV10", "program": "dft", "energy_above_hull_meV_per_atom": 0, "band_gap_eV": 3.31, "magnetic_order": "antiferromagnetic", "kind_of_order_is_decided_in_this_method": false}, "notes_on_the_results": {"notes": ["The remaining notes are on the crystal's structure and ground state.", "The magnetic order is undecided, since the lowest states are too close to rank with confidence. The spins lie 7.6 Å or more apart and hardly couple, so they would be paramagnetic at all but the lowest temperatures.", "The gap depends on the order: in r²SCAN+U+rVV10 and on the same k-points, another state, with a net moment of 3.0 μB per formula unit, has a gap that is 0.09 eV narrower."]}, "run_times": {"this_property": ["HSE06 single point with band energies (22 atoms, 3×3×3 k-mesh, bands at 3 k-points, spin-polarised): 1.7 min on 32 vCPUs (Intel Xeon)."]}}